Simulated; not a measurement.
{"formula": "CaZrNi2", "space_group": "P4/mmm", "property": "relaxed structure and formation energy", "method": {"name": "r²SCAN", "program": "dft", "known_error": "On alloys and other crystals with few anions or none in our tests, it missed measured formation enthalpies by 0.05 eV per atom and volumes by 1.5% on average. Its competing phases and elements may have used any of our builds. Put on one zero, their energies agreed within 0.13 meV per atom in nine of ten, but about one magnetic run in fifty ended in another state."}, "notes": ["A learned potential took the relaxation's first steps, and DFT finished it. No distortion of lower symmetry was looked for, except any that an order of spins or orbitals brings, so the crystal may be unstable against one.", "The hull is built from a list of measured and predicted phases of these elements, in the same method. Most of those were relaxed by a learned potential and then loosely by DFT, which in a few left the potential's cell as it was.", "In our tests the cohesive energies of 22 transition metals missed by 0.4 eV per atom on average, and a compound carries its elements' errors in proportion.", "The states at the Fermi level are averaged over about 0.1 eV.", "Our list of phases has no other structure of this formula, so none was compared."], "structure": {"cell": {"a": 3.268, "c": 6.853}, "sites": [["Ca", "1a", 0, 0, 0], ["Zr", "1b", 0, 0, 0.5], ["Ni", "2h", 0.5, 0.5, 0.3072]], "relaxed_in": "r²SCAN", "before_relaxation": {"source": "a guess, made by putting other elements into a known structure and scaling its cell", "space_group": "P4/mmm", "cell": {"a": 3.29, "c": 6.879}, "sites": [["Ca", "1a", 0, 0, 0], ["Zr", "1b", 0, 0, 0.5], ["Ni", "2h", 0.5, 0.5, 0.2932]]}}, "values": {"formation_energy_eV_per_atom": -0.233, "energy_above_hull_meV_per_atom": 102, "cohesive_energy_eV_per_atom": 4.5, "band_gap_eV": 0.0, "states_at_fermi_level_per_eV_per_atom": 0.63, "unenhanced_sommerfeld_coefficient_mJ_per_K2_per_mol_of_atoms": 1.49, "density_g_per_cm3": 5.64, "volume_Å3_per_atom": 18.3, "magnetic_order": "none", "dimensions_of_bonding": 3, "is_polar": false, "nearest_neighbours_Å": {"Ni–Ni": 2.64, "Zr–Ni": 2.66, "Ca–Ni": 3.13}, "neighbours": {"Ca": "8 Ni at 3.13 Å, 4 Ca at 3.27 Å and 2 Zr at 3.43 Å", "Zr": "8 Ni at 2.66 Å, 4 Zr at 3.27 Å and 2 Ca at 3.43 Å", "Ni": "5 Ni (1 at 2.64 and 4 at 3.27 Å), 4 Zr at 2.66 Å and 4 Ca at 3.13 Å"}, "lowest_mixture_of_other_formulas": [{"formula": "ZrNi3", "space_group": "P6_3/mmc", "share_of_atoms": 0.5, "formation_energy_eV_per_atom": -0.441, "structure_is_from": "the Materials Project"}, {"formula": "ZrNi", "space_group": "Cmcm", "share_of_atoms": 0.25, "formation_energy_eV_per_atom": -0.456, "structure_is_from": "the Materials Project"}, {"formula": "Ca", "share_of_atoms": 0.25}], "energy_above_that_mixture_meV_per_atom": 102}, "notes_on_the_results": {"notes": ["The formation energy is relative to fcc Ca, ω-Zr (lower in r²SCAN than its usual form) and ferromagnetic fcc Ni.", "No lower state came from starting with parallel or opposed spins."]}, "run_times": {"relaxation_and_ground_state": ["The learned potential PET-OMat, first guess at the structure, which DFT may not use (4 atoms): 8 s on 4 vCPUs (AMD EPYC).", "r²SCAN single point, 12 runs: from 6 s (4 atoms, 486 k-points, light settings) to 19 s (8 atoms, 256 k-points, spin-polarised, light settings) on 4 vCPUs (AMD EPYC), summing to 2.2 min.", "r²SCAN relaxation (4 atoms, 512 k-points, 5 steps): 14 s on 4 vCPUs (AMD EPYC).", "r²SCAN relaxation (4 atoms, 2,800 k-points, 5 steps): 14 s on 16 vCPUs (AMD EPYC).", "r²SCAN single point with band energies (4 atoms, 576 k-points, bands at 269 k-points): 13 s on 4 vCPUs (AMD EPYC).", "Together these used 15 vCPU-minutes."]}}